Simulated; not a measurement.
{"material": "amorphous SiO₂/largely crystalline HfO₂ with an oxide layer of 75% Ba and 25% Yb", "family": "dipole layers between amorphous silica and largely crystalline hafnia", "design": {"dopant": "Yb", "codopant": "Ba", "share": 75}, "added_cations_1e14_per_cm2": {"Ba": 5.44, "Yb": 1.81}, "method": "Learned potentials made this structure. NEP89 quenched the two films, and PET-MAD relaxed them, and then, with every mass set to 25 u, melted the middle of the stack at 5000 K, held it at 3200 K for 4.5 ps, cooled it to 1400 K in 9 ps and then to 100 K, and relaxed it. r²SCAN in VASP at 420 eV (PAW, Γ point, dipole correction) then relaxed it for up to 12 steps, towards 0.12 eV/Å. Atoms tagged 0 stayed where the potentials put them, and those tagged 2 moved as one body. A threshold shift is the vacuum step of a blank, which is the same stack with a layer of HfO₂, less this stack's. The learned potential is poor for open 4f shells, so it melted Lu in place of Yb, and only the DFT relaxation tells the two apart. There Yb is trivalent, with its 4f electrons held in the core, so their levels are left out of the gap. Our DFT code has no PAW file of Eu, Gd or Yb with 4f in the core, so VASP calculated these cells. The undoped ones are our DFT code's.", "check_against_measurements": "This method missed its check: for six elements, differences between mean shifts were 0.32 V off, where 0.25 was allowed and predicting no change gives 0.44. That supports a large change's direction, and not its size. The other quantities are unchecked. No measured shift was compared for Ba. No measured shift was compared for Yb.", "limits": "There is no silicon channel, gate metal or fixed charge, and the layer was put at the interface by hand. The potentials have no explicit long-range electrostatics. PET-MAD's energies favour large dipoles more than r²SCAN's do, so it probably exaggerates differences between layers. The slab's free faces can set its gap. The melt's height is fixed by an assumed volume for each oxide, which the added thickness mostly repeats.", "note": "This is one small glass. Its step scatters from glass to glass by 0.6 to 1.2 V, depending on the layer, so only the mean of many is a prediction. A state's shares are of its weight inside VASP's PAW spheres, and another division would give other shares.", "zero_of_the_shifts": "The blank only adds HfO₂ to HfO₂, which should shift nothing, yet its vacuum step lies 0.26 ± 0.05 V from that of the stack with no layer, for an unknown cause. So the zero of these shifts is unsure by about that much, and those from the blank were mostly more negative than the measured ones.", "threshold_shift_of_all_cells_V": {"mean": -1.179, "standard_error": 0.086, "cells": 127, "mean_from_the_stack_with_no_layer": -0.911}, "r2SCAN": {"vacuum_step_hafnia_less_silica_eV": -1.391, "slab_gap_eV": 3.908, "highest_filled_state_shares": {"Si": 0.0, "O": 0.89, "Hf": 0.0, "Ba": 0.02, "Yb": 0.09}, "lowest_empty_state_shares": {"Si": 0.0, "O": 0.18, "Hf": 0.79, "Ba": 0.02, "Yb": 0.01}, "threshold_shift_V": -0.751, "largest_force_left_eV_per_angstrom": 0.374, "dopants": {"Ba": {"effective_coordination_number": 6.06, "oxygen_bond_angstrom": 2.744, "share_of_its_oxygens_on_Si": 0.57, "share_of_its_oxygens_on_Hf": 0.53}, "Yb": {"effective_coordination_number": 5.92, "oxygen_bond_angstrom": 2.25, "share_of_its_oxygens_on_Si": 0.69, "share_of_its_oxygens_on_Hf": 0.38}}, "Si_O_Si_bridges": 42, "oxygens_on_one_Si": 13, "O_O_bonds": 0}, "structure_from_the_learned_potentials": {"cell_angstrom": [10.5, 10.5, 30.0], "elements": "Si Si O O O Si O Si Si O O Si O O Si O O O O O O Si O O Si Si Si Si O O O Si O O O O Si O Si O O O O O Si O O O Si O O Si O Si O O Si O O O Si O Si O O O O O Si O Si O Hf O Hf O O O O O O O O O Hf Hf Hf Hf O O O O O O O Hf Hf Hf O O O O O Hf Hf O O O O Hf O Hf O O O Hf O Hf Hf O Hf O O Hf O O O O Hf Hf Hf O Hf O O O O O Hf O Hf O O O O Ba O O O O Ba O O O Yb Ba O Ba Yb Ba Ba", "tags": "11010011101110000100101101000010011000100000001101111100010111110011101111111111112121212122211211222122222122221212212212121221212111212111122211111111111111111", "positions_angstrom": [[1.243, 2.232, 17.257], [5.76, 7.598, 9.775], [6.332, 1.3, 5.448], [3.8, 4.62, 10.784], [5.314, 8.679, 8.655], [4.929, 1.329, 6.301], [3.377, 0.089, 12.742], [7.977, 4.05, 10.845], [1.303, 7.594, 10.873], [9.841, 3.925, 7.175], [7.99, 2.482, 11.442], [8.799, 6.3, 15.12], [1.73, 3.316, 11.686], [1.359, 10.039, 5.694], [8.41, 9.022, 7.642], [3.289, 8.158, 5.874], [5.456, 6.79, 6.671], [0.55, 6.889, 12.181], [3.045, 9.826, 7.887], [9.927, 9.384, 7.213], [4.436, 6.76, 10.201], [8.284, 3.799, 7.636], [2.031, 0.955, 10.503], [10.338, 6.233, 15.753], [10.483, 0.13, 6.339], [9.522, 6.293, 12.093], [7.74, 1.018, 6.222], [6.879, 6.454, 7.365], [4.402, 2.863, 6.381], [0.426, 1.409, 7.209], [8.666, 7.584, 11.555], [3.821, 6.833, 6.654], [3.861, 0.31, 5.611], [8.721, 10.188, 11.511], [10.381, 1.657, 11.545], [8.003, 7.577, 7.037], [0.567, 2.962, 7.601], [3.082, 6.84, 8.132], [1.055, 2.255, 10.629], [7.867, 2.301, 7.208], [8.279, 9.181, 9.234], [9.19, 0.723, 5.468], [6.716, 6.516, 8.985], [3.444, 5.372, 6.027], [4.472, 10.071, 8.66], [1.948, 3.514, 7.026], [8.092, 7.714, 15.172], [4.274, 10.365, 10.241], [2.856, 9.693, 6.257], [2.387, 3.381, 16.976], [6.763, 4.714, 11.672], [3.36, 5.769, 9.431], [6.156, 7.99, 11.27], [8.909, 1.257, 12.04], [8.104, 3.951, 9.228], [0.556, 2.949, 9.219], [3.469, 4.04, 6.977], [0.107, 8.5, 10.183], [7.447, 10.14, 7.004], [9.104, 5.785, 13.566], [3.796, 1.401, 13.666], [2.367, 8.778, 11.257], [3.248, 3.836, 12.041], [3.341, 4.881, 13.262], [3.98, 4.497, 8.482], [5.157, 0.792, 7.835], [1.909, 6.288, 10.155], [8.714, 1.185, 13.625], [2.964, 10.299, 11.184], [7.414, 4.981, 6.94], [9.077, 8.865, 10.604], [9.338, 4.944, 11.207], [7.891, 6.598, 20.354], [0.885, 8.511, 19.054], [7.691, 1.356, 20.313], [4.249, 5.198, 19.13], [9.672, 0.228, 19.933], [6.968, 5.266, 19.182], [7.286, 7.946, 18.794], [9.524, 6.94, 18.625], [9.308, 8.114, 20.86], [9.863, 9.099, 17.002], [2.345, 9.622, 24.544], [2.229, 5.458, 20.722], [2.343, 2.937, 23.018], [2.481, 4.168, 19.217], [5.842, 8.186, 23.024], [9.103, 9.057, 18.846], [4.093, 6.783, 22.538], [5.793, 2.729, 20.795], [9.344, 9.618, 24.549], [7.592, 9.305, 22.731], [2.342, 1.561, 24.491], [9.348, 2.55, 20.906], [3.96, 2.61, 18.871], [4.095, 0.272, 24.116], [2.602, 9.499, 18.406], [0.554, 7.392, 17.258], [2.343, 6.812, 24.494], [0.593, 9.305, 22.728], [0.596, 6.784, 22.537], [7.945, 5.093, 15.79], [0.593, 4.055, 22.726], [5.843, 2.938, 23.018], [7.594, 0.271, 24.117], [2.341, 4.37, 24.545], [7.591, 6.785, 22.538], [2.379, 2.758, 20.885], [4.092, 1.534, 22.534], [7.594, 5.521, 24.117], [0.596, 1.533, 22.533], [9.343, 2.937, 23.018], [2.148, 8.477, 16.714], [5.844, 4.366, 24.547], [5.756, 0.154, 20.741], [4.093, 5.521, 24.119], [7.594, 1.533, 22.534], [5.821, 9.249, 19.331], [0.594, 5.521, 24.116], [9.344, 6.808, 24.491], [0.584, 1.485, 20.489], [4.093, 4.056, 22.73], [2.371, 7.954, 20.953], [9.343, 8.187, 23.022], [5.782, 7.742, 20.866], [4.096, 9.308, 22.727], [9.343, 1.557, 24.487], [1.978, 0.768, 17.27], [2.344, 8.188, 23.021], [4.071, 1.321, 20.42], [0.594, 0.272, 24.114], [4.459, 0.1, 18.348], [3.89, 6.776, 20.463], [0.815, 2.677, 18.795], [5.843, 9.615, 24.552], [9.505, 5.462, 20.642], [9.344, 4.368, 24.546], [2.307, 0.278, 20.079], [5.812, 3.686, 18.876], [5.519, 3.432, 16.854], [0.559, 6.748, 20.339], [5.844, 1.556, 24.486], [7.594, 4.056, 22.728], [5.84, 6.807, 24.493], [2.598, 1.809, 14.664], [5.744, 6.437, 16.444], [7.475, 10.378, 18.863], [4.09, 8.1, 18.853], [7.46, 2.541, 18.776], [5.071, 1.164, 14.657], [6.686, 9.047, 13.508], [0.021, 2.344, 16.241], [1.291, 5.732, 18.409], [4.148, 2.534, 12.518], [4.075, 1.865, 16.689], [9.23, 4.288, 18.092], [5.497, 6.898, 14.03], [6.976, 3.13, 14.312], [5.17, 6.043, 12.196], [0.346, 10.468, 15.075], [1.178, 4.198, 14.528]]}, "structure_after_r2SCAN": {"cell_angstrom": [10.5, 10.5, 30.0], "elements": "Si Si O O O Si O Si Si O O Si O O Si O O O O O O Si O O Si Si Si Si O O O Si O O O O Si O Si O O O O O Si O O O Si O O Si O Si O O Si O O O Si O Si O O O O O Si O Si O Hf O Hf O O O O O O O O O Hf Hf Hf Hf O O O O O O O Hf Hf Hf O O O O O Hf Hf O O O O Hf O Hf O O O Hf O Hf Hf O Hf O O Hf O O O O Hf Hf Hf O Hf O O O O O Hf O Hf O O O O Ba O O O O Ba O O O Yb Ba O Ba Yb Ba Ba", "tags": "11010011101110000100101101000010011000100000001101111100010111110011101111111111112121212122211211222122222122221212212212121221212111212111122211111111111111111", "positions_angstrom": [[1.018, 2.773, 16.901], [5.793, 7.622, 9.77], [6.332, 1.3, 5.448], [3.91, 4.71, 10.747], [5.314, 8.679, 8.655], [4.929, 1.329, 6.301], [3.334, 0.15, 12.74], [7.942, 4.109, 10.828], [1.317, 7.583, 10.864], [9.841, 3.925, 7.175], [7.922, 2.532, 11.366], [8.616, 6.581, 14.927], [1.861, 3.389, 11.597], [1.359, 10.039, 5.694], [8.41, 9.022, 7.642], [3.289, 8.158, 5.874], [5.456, 6.79, 6.671], [0.53, 6.865, 12.157], [3.045, 9.826, 7.887], [9.927, 9.384, 7.213], [4.434, 6.854, 10.199], [8.284, 3.799, 7.636], [1.866, 0.914, 10.577], [10.152, 6.598, 15.544], [10.483, 0.13, 6.339], [9.464, 6.355, 12.012], [7.74, 1.018, 6.222], [6.879, 6.454, 7.365], [4.402, 2.863, 6.381], [0.426, 1.409, 7.209], [8.688, 7.682, 11.499], [3.821, 6.833, 6.654], [3.861, 0.31, 5.611], [8.897, 10.325, 11.396], [10.364, 1.952, 11.727], [8.003, 7.577, 7.037], [0.567, 2.962, 7.601], [3.082, 6.84, 8.132], [1.037, 2.325, 10.669], [7.867, 2.301, 7.208], [8.279, 9.181, 9.234], [9.19, 0.723, 5.468], [6.716, 6.516, 8.985], [3.444, 5.372, 6.027], [4.472, 10.071, 8.66], [1.948, 3.514, 7.026], [7.928, 7.997, 14.876], [4.199, 10.404, 10.227], [2.856, 9.693, 6.257], [2.184, 3.897, 16.62], [6.766, 4.811, 11.68], [3.402, 5.788, 9.438], [6.213, 8.072, 11.229], [8.875, 1.372, 12.0], [8.104, 3.951, 9.228], [0.556, 2.949, 9.219], [3.469, 4.04, 6.977], [0.151, 8.488, 10.133], [7.447, 10.14, 7.004], [8.944, 5.888, 13.464], [3.788, 1.522, 13.555], [2.353, 8.775, 11.303], [3.392, 3.852, 11.959], [3.53, 4.861, 13.216], [3.98, 4.497, 8.482], [5.157, 0.792, 7.835], [1.946, 6.282, 10.173], [8.516, 1.221, 13.55], [2.901, 10.313, 11.191], [7.414, 4.981, 6.94], [9.145, 8.94, 10.566], [9.324, 4.99, 11.153], [7.645, 7.203, 19.963], [0.603, 9.084, 18.692], [7.484, 1.92, 19.938], [4.024, 5.765, 18.76], [9.435, 0.827, 19.53], [6.722, 5.824, 18.865], [7.034, 8.524, 18.398], [9.264, 7.512, 18.274], [9.045, 8.729, 20.466], [9.603, 9.616, 16.629], [2.1, 10.244, 24.128], [2.015, 6.058, 20.351], [2.098, 3.56, 22.602], [2.257, 4.749, 18.854], [5.597, 8.809, 22.608], [8.861, 9.636, 18.467], [3.848, 7.406, 22.122], [5.543, 3.325, 20.426], [9.099, 10.24, 24.133], [7.347, 9.928, 22.315], [2.097, 2.184, 24.075], [9.116, 3.142, 20.494], [3.73, 3.189, 18.534], [3.85, 0.895, 23.7], [2.335, 10.03, 18.112], [0.286, 7.938, 16.913], [2.098, 7.434, 24.078], [0.348, 9.927, 22.312], [0.351, 7.406, 22.121], [7.723, 5.46, 15.678], [0.348, 4.677, 22.31], [5.598, 3.561, 22.603], [7.349, 0.893, 23.701], [2.096, 4.992, 24.129], [7.346, 7.408, 22.122], [2.126, 3.36, 20.495], [3.847, 2.156, 22.119], [7.348, 6.144, 23.701], [0.35, 2.156, 22.117], [9.098, 3.56, 22.602], [1.872, 9.044, 16.394], [5.599, 4.989, 24.132], [5.519, 0.745, 20.365], [3.848, 6.144, 23.703], [7.349, 2.156, 22.118], [5.584, 9.842, 18.959], [0.349, 6.143, 23.7], [9.099, 7.431, 24.075], [0.354, 2.054, 20.102], [3.848, 4.678, 22.314], [2.156, 8.572, 20.521], [9.098, 8.81, 22.606], [5.535, 8.363, 20.472], [3.851, 9.93, 22.311], [9.098, 2.18, 24.071], [1.724, 1.296, 17.005], [2.099, 8.81, 22.605], [3.834, 1.892, 20.052], [0.349, 0.895, 23.698], [4.198, 0.668, 18.031], [3.656, 7.361, 20.061], [0.596, 3.243, 18.429], [5.598, 10.238, 24.137], [9.262, 6.084, 20.304], [9.099, 4.99, 24.13], [2.065, 0.861, 19.747], [5.58, 4.234, 18.536], [5.3, 3.888, 16.545], [0.319, 7.328, 19.965], [5.599, 2.178, 24.07], [7.349, 4.678, 22.312], [5.595, 7.429, 24.078], [2.578, 2.108, 14.445], [5.576, 6.922, 16.283], [7.239, 10.945, 18.508], [3.868, 8.661, 18.452], [7.215, 3.089, 18.417], [5.005, 1.327, 14.614], [6.512, 9.406, 13.364], [-0.171, 2.858, 15.845], [1.058, 6.32, 18.089], [4.263, 2.512, 12.325], [3.861, 2.309, 16.448], [9.042, 4.821, 17.882], [5.25, 7.281, 13.902], [6.945, 3.316, 14.344], [5.16, 6.199, 12.205], [0.315, 10.917, 14.763], [1.162, 4.676, 14.223]]}, "run_times": ["melt and quench of 2 cells with the learned potential PET-MAD, 64 runs (161 atoms): 2,278 to 5,481 s each on 4 vCPUs (AMD EPYC, Intel Xeon).", "r²SCAN relaxation in VASP, 127 runs (161 atoms): 1,347 to 9,140 s each on 16 vCPUs (AMD EPYC, Intel Xeon).", "HSE06 single point in VASP, 4 runs (161 atoms): 1,898 to 2,344 s each on 16 vCPUs (AMD EPYC)."]}